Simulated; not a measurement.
{"property": "binding of a point defect to a dislocation", "host": "SiC", "host_structure": "zinc-blende", "dislocation": "Lomer edge dislocation", "burgers_vector": "1/2⟨110⟩, 3.08 Å long", "line": "⟨110⟩", "glide_plane": "{001}", "core": "Si core", "form": "5/7 ring (rings as seen along the line)", "defect": "V in place of Si", "series": ["Substitutes for Si, and its vacancy, at the Lomer edge dislocation (Si core) in 3C-SiC, by defect", "V in place of Si at the dislocations of 3C-SiC, by dislocation"], "definition": "The defect's energy in the perfect crystal less that at its best place found at the core, each over the same cell without it, so that a positive value means attraction. The defect is defined by the atoms added and removed, and may take any shape. The main value has the Fermi level at the middle of each method's own gap, and on each side the charge that HSE06 makes stable there, among those found. The cores' own bands keep their filling.", "cell": "A periodic cell of 560 atoms, 12.3 Å long along the line, has two straight dislocations of opposite sign. Each lies 15 Å from the nearest other, and the cell was strained to cancel its mean stress, except along the line. The two cores are chemically unlike. One dislocation takes the defect.", "method": "Plane-wave PAW DFT in our DFT code, at 0 K, with no vibrations or spin–orbit coupling. Every run has a cutoff of 330 eV (the middle of its fade, and below the program's default for many elements) and Gaussian smearing of 0.01 eV. r²SCAN relaxed the structures, at its own lattice. The values in HSE06 and a dielectric-dependent r²SCAN hybrid (15.3% exact exchange, which is 1/ε∞ in r²SCAN) are single points on those. Each supercell's energy follows our DFT code's search for lower electronic states, magnetic ones included. The reference is a perfect supercell of 576 atoms with the same length along the line. Forces are under 0.02 eV/Å, at the k-point (¼, ¼, ¼). Charged cells have Kumagai and Oba's correction, with r²SCAN's static permittivity (a mean of 9.8), and the two cells are aligned by the potential at the atoms farthest from the cores. A charge counts only where our own test finds its carriers bound to the defect, and not spread through the cell or along a core. A carrier that only a hybrid's own relaxation would trap is missed.", "search": "At the core the learned potential PET-OMat made 53 relaxations, from unlike sites and from random leaps. At each charge of the main search another learned potential relaxed 29 starts. DFT relaxed 10 structures: the lowest of those and some sites picked for their strain or bonding, and at other charges its own lowest. The perfect crystal was searched likewise, with 3 in DFT.", "known_errors": "This kind of calculation missed its small check against measurements. In Si, r²SCAN binds neutral O 44% and neutral B 90% more strongly than measured, and neutral Au 53% more weakly, though measurements average over sites. A weaker check of sites, mostly against images of nitride alloys, passed with 9 of 10: in eight cases in GaN, AlN and diamond (four from one experiment) r²SCAN puts the solute on the observed side of the core, as its size alone would, and in GaN it picks the dislocation that gathers more Al, but not the one that gathers more Mg. Binding energies in other hosts, and the charge levels, are unchecked. In 15 repeats, a cell with 1.8 times the atoms changed r²SCAN's binding by 0.025 eV (3%) on average, and by up to 0.08 eV (20%) for a charged dopant in GaAs. In 5, a longer line changed it by 0.016 eV (1%) on average. In 29 random cases, two searches from different seeds, one twice as wide and neither with exchanges of atoms, gave main values within 0.05 eV in 25. For a vacancy and an interstitial in SiC they differed by 0.6 and 0.7 eV (19 and 66%). In 6 cases the energy at some charge differed by over 0.1 eV, so the other charges and the levels are less sure. On 67 bindings in 14 semiconductors, r²SCAN in VASP differed by 0.024 eV (2%) on average, and at most by 0.18 eV (43%), for Cu in InP. That leaves out five in which VASP ended in another spin state, and those in which it gave no value. In 58 tests of r²SCAN, PBEsol and RPBE on small cells, these settings gave forces within 0.5% of those at 600 eV with the default cores.", "doubts": ["Some of these results are doubtful; see the notes after them."], "charge": {"at_the_core": 0, "in_the_perfect_crystal": 1}, "binding_energy_eV": {"r²SCAN": 0.85, "HSE06": 1.01, "dielectric-dependent r²SCAN hybrid": 1.08}, "agreement": "All find attraction. They span 0.23 eV, or 23% of their mean size.", "by_charge": {"+1": {"r²SCAN at the core": "4 C at 1.93–2.20 Å, 0.0 μB", "r²SCAN in the perfect crystal": "4 C at 1.92 Å, 0.0 μB", "binding_eV": {"r²SCAN": 0.67, "HSE06": 0.61}}, "0": {"r²SCAN at the core": "4 C at 1.99–2.24 Å, 1.0 μB", "r²SCAN in the perfect crystal": "4 C at 1.97 Å, 1.0 μB", "binding_eV": {"r²SCAN": 1.06, "HSE06": 1.05}}, "−1": {"r²SCAN at the core": "4 C at 2.06–2.27 Å, 2.0 μB", "r²SCAN in the perfect crystal": "4 C at 2.01–2.02 Å, 2.0 μB, and metastable, as freeing carriers to a band gains 0.12 eV"}}, "charge_levels": {"about": "Transitions between the charges that count, in eV above the perfect crystal's valence edge, so with no shallow, hydrogen-like ones. HSE06 has only the charges that r²SCAN makes stable in or near its gap, at the core or in the crystal. The core's are given only within the window in which the clean core stays neutral, as judged by the clean array's bands and by opening a bond to trap two carriers.", "r²SCAN": {"crystal's_gap": 1.72, "in_the_perfect_crystal": {"+1/0": 1.07}, "window": [0.34, 1.66], "at_the_core": {"+1/0": 0.68, "0/−1": 1.55}, "binding_eV_with_the_Fermi_level_at_the_window's_ends": [0.67, 1.17]}, "HSE06": {"crystal's_gap": 2.23, "in_the_perfect_crystal": {"+1/0": 1.16, "0/−1": 2.08}, "window": [0.34, 2.18], "at_the_core": {"+1/0": 0.72, "0/−1": 1.71}, "binding_eV_with_the_Fermi_level_at_the_window's_ends": [0.61, 1.43]}}, "by_place": {"about": "r²SCAN's binding at each unlike place that it relaxed, with the charge 0 there and in the perfect crystal. ", "columns": ["x from the core's middle (Å)", "y", "the clean site's volume (% over the crystal's)", "nearest atoms", "binding (eV)"], "rows": [[-1.8, 0.3, 14.5, "4 C at 1.99–2.24 Å", 1.06], [0.0, 2.4, 12.6, "4 C at 2.01–2.08 Å", 0.89], [-3.2, 2.6, 5.4, "4 C at 1.97–2.06 Å", 0.36], [-7.8, 4.9, 0.0, "4 C at 1.94–1.99 Å", 0.08, "between the dislocations"], [0.0, -4.4, -11.1, "4 C at 1.90–1.91 Å", -0.45], [-1.2, -2.2, 13.5, "3 C + 1 Si at 1.86–2.39 Å", -0.54]]}, "structures_in_r²SCAN": {"about": "Of the main states. Atoms are given in Å from the guest, with z along the line, and at the core y normal to {001}. The crystal's nearest neighbours are 1.89 Å apart. A Löwdin charge depends on its basis, and suits only a comparison of the two places.", "clean_core": {"period_ang": 3.08, "in_6.16_ang_of_line": {"rings_of_3_4_5_or_7_atoms": {"5": 4, "7": 4}, "atoms_without_their_four_usual_neighbours": {"Si bonded to 3 C and 1 Si": 4}}, "shortest_and_longest_bonds_ang": {"Si–C": [1.8, 2.18], "Si–Si": [2.3, 2.3]}, "least_and_greatest_bond_angle_deg": [97, 129]}, "at_the_core": {"ang_from_the_core's_middle": 1.9, "side": "level with its middle", "clean_site's_Voronoi_volume_percent_over_the_crystal's": 14.5, "clean_site's_neighbours": {"C": 4}, "electron's_potential_energy_at_the_clean_site_over_the_far_atoms'_eV": -0.41, "nearest_atoms": "4 C at 1.99–2.24 Å", "ang_off_its_site": 0.12, "host_atoms_that_moved_over_0.3_bonds": 0, "Lowdin_charge_e": 1.13, "moment_added_to_the_cell_muB": 1.0, "guest's_Hirshfeld_moment_muB": 0.99, "atoms": ["V 0.00 0.00 0.00", "C -1.61 1.17 0.00", "C -0.53 -1.09 1.58", "C -0.53 -1.09 -1.58", "C 2.01 0.99 0.00", "Si 0.66 -2.48 1.53", "Si 0.66 -2.48 -1.53", "Si -0.14 -0.01 3.09", "Si -0.14 -0.01 -3.09", "Si -1.44 2.30 -1.54", "Si -1.44 2.30 1.54", "Si 1.88 2.13 1.53", "Si 1.89 2.13 -1.53", "Si -3.32 0.13 0.00"]}, "in_the_perfect_crystal": {"nearest_atoms": "4 C at 1.92 Å", "ang_off_its_site": 0.0, "host_atoms_that_moved_over_0.3_bonds": 0, "Lowdin_charge_e": 1.18, "moment_added_to_the_cell_muB": 0.0, "charge_correction_eV": 0.11, "atoms": ["V 0.00 0.00 0.00", "C 0.00 1.92 0.00", "C -1.81 -0.64 0.00", "C 0.91 -0.64 1.57", "C 0.91 -0.64 -1.57", "Si -0.02 0.01 3.10", "Si -0.02 0.01 -3.10", "Si 0.89 -2.55 1.54", "Si 2.70 0.01 -1.54", "Si 2.70 0.01 1.54", "Si 0.89 -2.55 -1.54", "Si -2.68 0.01 1.56", "Si -0.90 2.53 1.56", "Si -0.90 2.53 -1.56", "Si -1.78 -2.55 0.00", "Si -2.68 0.01 -1.56", "Si 1.81 2.53 0.00"]}}, "notes_on_the_results": {"doubts": ["So whatever happens over about 5 Å from a core may owe more to the cell than to a lone dislocation."]}, "run_times": ["r²SCAN relaxation of the host alone in the dipole's cell, with a search for lower electronic states, in our DFT code (560 atoms): 261 s on 16 vCPUs (AMD EPYC).", "a search of a defect's sites and shapes, with the learned potential PET-OMat, 2 runs (560 to 576 atoms): 191 to 232 s each on 16 vCPUs (AMD EPYC).", "r²SCAN relaxation of the defect in the dipole's cell, with a search for lower electronic states, in our DFT code, 10 runs (560 atoms): 28 to 44 s each on one H100.", "relaxations with a learned potential, and not DFT, 6 runs (560 to 576 atoms): 3 to 7 s each on one shared H100.", "HSE06 single point of the defect in the dipole's cell, with a search for lower electronic states, in our DFT code, 3 runs (560 atoms): 44 to 91 s each on one H100.", "HSE06 single point of the host alone in the dipole's cell, with a search for lower electronic states, in our DFT code (560 atoms): 32 s on one H100.", "r²SCAN relaxation of carriers that the clean core traps, in the dipole's cell, with a search for lower electronic states, in our DFT code, 2 runs (560 atoms): 277 to 365 s each on 16 vCPUs (AMD EPYC).", "dielectric-dependent r²SCAN hybrid single point of the defect in the dipole's cell, with a search for lower electronic states, in our DFT code (560 atoms): 122 s on one H100.", "dielectric-dependent r²SCAN hybrid single point of the host alone in the dipole's cell, with a search for lower electronic states, in our DFT code (560 atoms): 39 s on one H200.", "r²SCAN relaxation of the host alone in the perfect supercell, with a search for lower electronic states, in our DFT code (576 atoms): 245 s on 16 vCPUs (AMD EPYC).", "r²SCAN relaxation of the defect in the perfect supercell, with a search for lower electronic states, in our DFT code, 3 runs (576 atoms): 24 to 45 s each on one H100.", "HSE06 single point of the defect in the perfect supercell, with a search for lower electronic states, in our DFT code, 3 runs (576 atoms): 36 to 106 s each on one H100.", "HSE06 single point of the host alone in the perfect supercell, with a search for lower electronic states, in our DFT code (576 atoms): 29 s on one H200.", "dielectric-dependent r²SCAN hybrid single point of the defect in the perfect supercell, with a search for lower electronic states, in our DFT code (576 atoms): 45 s on one H100.", "dielectric-dependent r²SCAN hybrid single point of the host alone in the perfect supercell, with a search for lower electronic states, in our DFT code (576 atoms): 36 s on one H200."]}